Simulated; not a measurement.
{"formula": "Pb3ZrTi2O9", "space_group": "Pmm2", "property": "point defect", "of": {"defect": "Ti on Zr's site"}, "method": {"name": "HSE06 supercell at one k-point, with the atoms held where r²SCAN left them after a search in PBEsol, and corrected for its size", "program": "VASP 6.6.1, with our DFT code for the band gap and the permittivities, and pydefect 0.10.1 for the correction"}, "notes": ["Charges from +2 to −2 were calculated, in a supercell of 90 atoms whose images lie 9.6 Å apart. There, at one mean-value k-point, away from Γ, VASP relaxed 17 defect structures with PBEsol, and then, with r²SCAN, the best at each charge that the defect held. A relaxation stops, often at its first step in the second functional, once it is predicted to gain under 4 meV more in the first or 8 meV in the second, and that gain is counted. One that runs out of steps may have up to 50 meV left. The size correction (after Kumagai and Oba) uses a static permittivity of 18 to 131 by axis.", "VASP then ran HSE06 on one of the defect's structures and on the perfect cell, with the atoms held. Those are the states that were stable in r²SCAN or might become so, with any other spin that lay lowest in PBEsol but that neither of the two could hold, and the hybrid hasn't tested any other charge. The valence-band top is the perfect cell's highest level, moved by r²SCAN's step from its k-point to the true top, and the gap of 3.4 eV is HSE06's by our DFT code. These values leave out spin–orbit coupling, which narrows the ground state's gap by 0.02 eV.", "Where Ti has a partly filled d or f shell, its levels are less sure, since its structures and spins come from semilocal functionals, and a hybrid too can misplace such a shell.", "An electron that might trap itself beside it wasn't sought. Only the nearest neighbours are listed, so longer bonds may be left out.", "In such a compound of Pb and Ti, HSE06's gap may be too wide as well as too narrow, and the levels' depths err with it.", "The remaining notes are on the crystal's structure and ground state.", "The gap in r²SCAN is typically 20 to 30% too narrow, by our tests."], "caution": "Some of these results are doubtful; see the notes after them.", "structure": {"cell": {"a": 3.965, "b": 11.792, "c": 4.367}, "sites": [["Pb", "1a", 0, 0, 0], ["Pb", "2g", 0, 0.3251, 0.0011], ["Zr", "1d", 0.5, 0.5, 0.5586], ["Ti", "2h", 0.5, 0.1622, 0.5511], ["O", "1b", 0, 0.5, 0.6613], ["O", "1c", 0.5, 0, 0.6529], ["O", "1d", 0.5, 0.5, 0.1114], ["O", "2g", 0, 0.1625, 0.6438], ["O", "2h", 0.5, 0.163, 0.1517], ["O", "2h", 0.5, 0.3231, 0.6486]], "relaxed_in": "r²SCAN", "starting_structure": "a calculated one from the Materials Project"}, "values": {"host_band_gap_eV": 3.39, "stable_charges": [0], "transition_levels": []}, "ground_state": {"method": "r²SCAN", "program": "our DFT code", "energy_above_hull_meV_per_atom": 23, "magnetic_order": "none"}, "notes_on_the_results": {"notes": ["The defect is neutral at every Fermi level, with no level found in the gap. No positive state was found to be stable in the gap. No negative state was found to be stable in the gap.", "Counting from the valence-band top, the study from r²SCAN's energies, in the same gap, has no level in the gap.", "At a charge of 0, it has 5 O at 1.76 to 2.05 Å, where Zr had 5 O at 1.95 to 2.12 Å.", "Another form of this crystal is 2 meV per atom lower, so this one may be unstable to a distortion that this supercell can't hold."], "on_the_method": {"known_error": "This sort of defect wasn't checked systematically, but donors' levels deeper than 0.1 eV were 0.3 eV from measured ones on average, and anion vacancies' 0.5 eV."}}, "run_times": {"this_property": ["Our DFT code, r²SCAN single point (15 atoms, 50 k-points): 11 s on 4 vCPUs (AMD EPYC).", "Our DFT code, HSE06 single point with band energies (15 atoms, 50 k-points, bands at 5 k-points): 1.9 min on 16 vCPUs (AMD EPYC).", "Our DFT code, r²SCAN single point with band energies (15 atoms, 96 k-points, bands at 4 k-points): 15 s on 4 vCPUs (AMD EPYC).", "Our DFT code, r²SCAN DFPT Γ-point phonons, permittivity and Born charges with their ground state (15 atoms, 72 k-points, further k-points of its own for the field's response): 53 s on 16 vCPUs (AMD EPYC).", "Our DFT code, r²SCAN DFPT Γ-point phonons with their ground state (15 atoms, 288 k-points): 2.2 min on 16 vCPUs (AMD EPYC).", "pydefect, finite-size charge corrections, 19 runs: 3 to 7 s each on 4 vCPUs (AMD EPYC), summing to 73 s.", "Its runs, timed or not, include those on the perfect crystal, and the semilocal search for the defect's structures."]}}